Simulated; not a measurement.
{"material": "amorphous Hf₅₀La₃₉Si₁₁ oxynitride with 13% N", "nominal_atomic_percent": {"Hf": 18.55, "La": 14.47, "N": 8.18, "O": 54.72, "Si": 4.08}, "how_its_cells_were_made": "The learned potential PET-MAD-S 1.6 cooled 6 melts of about 97 atoms (starting temperature 4300 to 4500 K) at 95 to 99 K/ps, with its pressure corrected to DFT's, to 45% of their starting temperature, and then to 300 K in a few ps. VASP, in r²SCAN+rVV10 without spin, then relaxed each glass's atoms and volume at 0 K. Springs kept the hot anions from pairing. So fast a quench leaves more disorder than a real glass has, and the composition may really crystallise or unmix.", "cell": "Number 2 of 6. One cell's values scatter about the glass's.", "atoms_in_the_cell": {"Hf": 18, "La": 14, "N": 8, "O": 53, "Si": 4}, "structure": {"method": "A learned potential's quench, last relaxed in r²SCAN+rVV10 by our DFT code.", "cubic_cell_side_angstrom": 11.11, "positions_angstrom": {"Hf": [[0.82, 2.78, 10.86], [4.19, 1.94, 9.77], [2.04, 10.59, 10.33], [4.24, 1.06, 4.78], [8.65, 7.05, 8.37], [6.95, 7.69, 0.72], [1.23, 7.69, 1.68], [9.99, 8.99, 10.99], [3.94, 10.68, 7.68], [1.56, 2.17, 7.26], [6.6, 1.94, 7.25], [9.42, 3.74, 7.66], [9.27, 8.07, 2.93], [7.86, 6.0, 5.25], [4.19, 7.61, 3.53], [5.0, 7.24, 6.92], [2.55, 1.16, 2.0], [8.76, 2.0, 10.34]], "La": [[7.51, 2.54, 4.02], [3.84, 7.66, 10.52], [3.84, 4.41, 1.68], [3.94, 4.34, 5.49], [5.55, 10.71, 1.64], [6.38, 4.8, 9.3], [7.01, 9.83, 9.07], [1.37, 10.04, 4.69], [10.14, 10.9, 7.87], [10.06, 0.53, 1.95], [0.96, 6.02, 6.42], [9.63, 4.79, 1.79], [0.67, 2.89, 4.28], [6.93, 9.84, 5.44]], "N": [[3.69, 0.75, 0.31], [10.25, 5.69, 8.68], [8.37, 7.99, 10.19], [8.85, 8.72, 7.19], [2.74, 2.13, 5.7], [7.86, 2.84, 8.79], [0.03, 7.34, 11.0], [2.55, 1.04, 8.76]], "O": [[8.28, 6.66, 1.82], [8.42, 4.76, 3.92], [5.94, 5.79, 5.91], [1.7, 3.07, 1.58], [0.95, 0.8, 0.45], [5.63, 2.64, 5.41], [2.76, 6.48, 1.18], [7.26, 1.53, 0.81], [4.38, 5.69, 3.5], [5.41, 0.58, 8.93], [10.62, 2.37, 9.11], [5.73, 6.26, 0.11], [0.36, 0.77, 6.38], [3.22, 6.62, 6.39], [2.34, 4.17, 7.6], [7.87, 3.92, 0.21], [9.8, 9.36, 4.6], [5.32, 9.17, 7.55], [8.21, 5.32, 7.19], [8.25, 2.77, 6.23], [5.12, 3.11, 8.2], [6.2, 3.56, 2.31], [2.77, 3.72, 10.11], [10.83, 9.24, 1.83], [0.9, 0.68, 3.18], [0.38, 8.63, 6.43], [9.71, 2.36, 3.22], [0.2, 4.7, 10.99], [0.18, 9.95, 9.73], [5.77, 9.16, 10.89], [11.1, 3.55, 6.53], [5.38, 0.41, 6.38], [5.11, 8.29, 5.14], [2.26, 8.19, 3.45], [3.69, 2.43, 3.16], [5.43, 8.32, 2.18], [4.19, 5.77, 8.82], [1.71, 4.84, 4.64], [7.82, 0.21, 7.27], [6.37, 0.31, 3.79], [10.81, 6.74, 2.74], [6.59, 7.03, 8.33], [8.3, 9.33, 1.59], [3.17, 10.52, 5.89], [1.75, 6.08, 9.32], [2.33, 9.15, 0.61], [9.85, 6.79, 5.54], [3.1, 9.41, 9.05], [3.6, 10.94, 3.18], [5.34, 3.23, 11.02], [10.12, 2.54, 0.63], [7.73, 7.75, 4.3], [8.94, 11.11, 10.22]], "Si": [[6.65, 3.06, 0.87], [9.96, 8.38, 5.95], [0.19, 6.01, 9.99], [2.82, 4.89, 8.95]]}}, "density": {"method": "The volume that VASP's r²SCAN+rVV10 gave after the learned potential's quench.", "known_error": "It was 4% from the measured density (root mean square) in 45 oxide glasses and dense films.", "g_per_cm3": 7.54}, "thermal_conductivity": {"method": "Calculated by the harmonic theory of Allen and Feldman, in r²SCAN+rVV10 without spin, by our plane-wave PAW DFT code. That relaxed the cell's atoms again at its volume, to 0.003 eV/Å, and found its force constants by perturbation theory, at 500 eV and Γ. They were interpolated to 4×4×4 wavevectors, with the long-ranged forces of the Born charges. A mode's diffusivity sums its couplings to the others by the heat flux, and we gave that sum's delta function a Gaussian's standard deviation of 1 meV, which is four spacings of the lower half of the modes. The modes have Bose–Einstein statistics, and the structure is frozen at every temperature. Anharmonicity, the long free paths of sound waves, any electrons' heat and a film's interfaces are left out.", "known_error": "It usually reads low, and it failed its check on films. For about 55 bulk oxide glasses at room temperature, it gave a median 0.8 of the measured value, and 0.65 to 1.1 for eight in ten. About a quarter of those were measured as diffusivities, which we multiplied by our own heat capacities. For 19 oxide and nitride films the median was 0.8 too, but that range was 0.5 to 1.6, and it predicted the changes between one laboratory's films no better than assuming none. In–Zn and In–Ga–Zn oxides read 0.45 to 0.75, and no oxide of Hf or Zr could be checked. Other temperatures are nearly unchecked, and the cold values can be much lower still, as Si₃N₄'s was at 100 K.", "at_300_k_w_per_m_k": 0.726, "along_x_y_and_z_at_300_k_w_per_m_k": [0.788, 0.686, 0.705], "by_temperature_w_per_m_k": {"100 K": 0.391, "150 K": 0.522, "200 K": 0.616, "250 K": 0.681, "300 K": 0.726, "400 K": 0.782, "500 K": 0.812, "600 K": 0.83}}, "dielectric_response": {"method": "Perturbation theory in r²SCAN+rVV10 by our DFT code, on a shifted 2×2×2 mesh, with the ions' part from the harmonic modes at Γ. One soft mode can dominate that part in a cell.", "known_error": "These weren't themselves checked against measurements. In 356 oxide cells both constants were a median 2% above those of a method in VASP, whose static constant erred by about 25% against measured oxides. That one was 1.6 to 1.8 times too high for five of nine films with much La or Zr, and only 0.4 to 0.6 of the four highest measured constants, those of Nb₂O₅, SrTa₂O₆, LaLuO₃ and a bismuth borate.", "electronic_dielectric_constant": 4.41, "static_dielectric_constant": 19.5, "mean_born_charges_e": {"Hf": 4.67, "La": 4.23, "N": -3.0, "O": -2.49, "Si": 3.24}}, "run_times": ["r²SCAN+rVV10 relaxation, perturbation theory with a field and Allen–Feldman sums in our DFT code (97 atoms): 918 s on 16 vCPUs (AMD EPYC)."]}